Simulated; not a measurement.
{"formula": "CsTlZnF4", "space_group": "P2_1/m", "property": "band gap", "method": {"name": "HSE06, without phonons or spin–orbit coupling, but for the values that name the coupling", "program": "dft", "known_error": "In our tests on ten halides of Tl or Pb, HSE06 without spin–orbit coupling missed the measured gap by 0.3 eV on average, either way."}, "notes": ["HSE06's band edges were sought on its k-mesh, at points where the ground state's bands lie at or near their edges, and where its own levels pointed to a narrower gap. So a place that symmetry doesn't fix is usually taken from those bands, and is only rough.", "The change that spin–orbit coupling makes to the gap is from HSE06 made self-consistent with it.", "In our tests on five halides of Tl or Pb, HSE06's gap with the coupling was 0.4 to 1.0 eV narrower than the measured one.", "Coordinates of k are in the reciprocal axes of the conventional cell."], "structure": {"cell": {"a": 5.637, "b": 6.234, "c": 8.197, "beta": 103.51}, "sites": [["Cs", "2e", 0.193, 0.25, 0.1069], ["Tl", "2e", 0.8243, 0.25, 0.4788], ["Zn", "2e", 0.4163, 0.25, 0.7252], ["F", "2e", 0.3618, 0.25, 0.4833], ["F", "2e", 0.757, 0.25, 0.8123], ["F", "4f", 0.2749, -0.0041, 0.7862]], "relaxed_in": "r²SCAN", "starting_structure": "a calculated one from the Alexandria database"}, "values": {"band_gap_eV": 4.68, "gap_type": "indirect", "valence_top_at": "zone-boundary point k = (0.5, 0, −0.5)", "conduction_bottom_at": "near k = (0.5, 0.3, 0)", "least_direct_gap_eV": 4.75, "least_direct_gap_at": "near k = (0.49, 0.28, −0.08)", "band_gap_with_spin_orbit_eV": 4.5, "least_direct_gap_with_spin_orbit_eV": 4.56}, "ground_state": {"method": "r²SCAN", "program": "dft", "energy_above_hull_meV_per_atom": 65, "band_gap_eV": 4.03, "band_gap_with_spin_orbit_eV": 3.84, "magnetic_order": "none"}, "run_times": {"this_property": ["HSE06 single point with band energies, 2 runs (14 atoms): 13 s (24 k-points, bands at 7 k-points) and 13 s (12 k-points, bands at 4 k-points) on 16 vCPUs (Intel Xeon).", "HSE06+SOC single point with band energies (14 atoms, 12 k-points, bands at 4 k-points): 49 s on 16 vCPUs (AMD EPYC).", "Together these used 20 vCPU-minutes."]}}